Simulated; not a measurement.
{"formula": "Zr2Pd2GaSb", "space_group": "I-42d", "property": "Mössbauer parameters", "of": {"nucleus": "121Sb"}, "method": {"name": "r²SCAN", "program": "dft", "known_error": "In our tests its isomer shifts missed 16 measured ones by 0.5 mm/s on average, and its quadrupole couplings missed 83 measured ones of various elements, three of them Sb's, by 10% in the median."}, "notes": ["The parameters are for atoms at rest. Velocities are for the γ ray of 37.13 keV. The coupling is eQVzz, for the ground level's tabulated quadrupole moment Q of −543 mb (Stone, IAEA, INDC(NDS)-0833, 2021).", "The isomer shift is against InSb, from the density at the nucleus by a straight line that is fitted to the measured shifts of 16 sites. In our tests that line put InSb itself at +0.47 mm/s, and not at zero. How well it ranks similar crystals hasn't been tested.", "Spin–orbit coupling is left out, which can move the gradients at and beside Sb. In our tests it moved some heavy elements' by next to nothing, and Bi's in Bi₂Se₃ by over half.", "The remaining notes are on the crystal's structure and ground state.", "In an intermetallic compound, boride, carbide or silicide of a transition metal, the gap in r²SCAN can be too wide as well as too narrow."], "values": {"sites": {"Sb": {"isomer_shift_mm_per_s": 2.22, "quadrupole_coupling_mm_per_s": -0.9, "Vzz_1e21_V_per_m2": 2.05, "asymmetry": 0, "Vzz_axis": "along c"}}}, "structure": {"cell": {"a": 6.266, "c": 12.507}, "sites": [["Zr", "8c", 0, 0, 0.2441], ["Pd", "8d", 0.246, 0.25, 0.125], ["Ga", "4a", 0, 0, 0], ["Sb", "4b", 0, 0, 0.5]], "relaxed_in": "r²SCAN", "starting_structure": "a calculated one from the Open Quantum Materials Database"}, "ground_state": {"method": "r²SCAN", "program": "dft", "energy_above_hull_meV_per_atom": 0, "magnetic_order": "none"}, "notes_on_the_results": {"notes": ["By Löwdin's projections, Sb's valence shell holds 1.52 s and 3.77 p electrons, of which the p orbital along the axis of Vzz holds 1.26 electrons, and the two across it 1.26 each on average. These counts move charge from anions to cations, so they compare only between sites with like neighbours, and to about 0.03 electron. In our tests an imbalance of under 0.2 electron followed the gradient poorly. In a few test crystals an s electron was worth about −19 mm/s of shift, and a p electron +1."]}, "run_times": {"this_property": ["r²SCAN single point with electric field gradients (12 atoms, 147 k-points): 18 s on 4 vCPUs (AMD EPYC).", "r²SCAN single point (12 atoms, 147 k-points): 24 s on 4 vCPUs (AMD EPYC).", "Together these used 2.8 vCPU-minutes."]}}